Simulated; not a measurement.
{"formula": "MgSc2Se4", "space_group": "Fd-3m", "property": "point defect", "of": {"defect": "interstitial Mg"}, "method": {"name": "HSE06 supercell at one k-point, with the atoms held where r²SCAN left them after a search in PBEsol, and corrected for its size", "program": "VASP 6.6.1, with our DFT code for the band gap and the permittivities, and pydefect 0.10.1 for the correction"}, "notes": ["Charges from +2 to 0 were calculated, in a supercell of 56 atoms whose images lie 11.2 Å apart. There, at one mean-value k-point, away from Γ, VASP relaxed nine defect structures with PBEsol, and then, with r²SCAN, the best at each charge that the defect held. A relaxation stops, often at its first step in the second functional, once it is predicted to gain under 4 meV more in the first or 8 meV in the second, and that gain is counted. One that runs out of steps may have up to 50 meV left. The size correction (after Kumagai and Oba) uses a static permittivity of 14.6.", "Only its likeliest places were calculated, so a lower one may have been missed. Only the nearest neighbours are listed, so longer bonds may be left out.", "A shallow level's depth isn't the hybrid's own, since the model takes its mass and permittivity from the study in r²SCAN.", "The remaining notes are on the crystal's structure and ground state.", "The gap in r²SCAN is typically 20 to 30% too narrow, by our tests."], "caution": "Some of these results are doubtful; see the notes after them.", "values": {"host_band_gap_eV": 2.03, "stable_charges": [2, 1, 0], "further_charges_may_be_stable": true, "transition_levels": [{"charges": "+2/+1", "above_valence_band_eV": 1.9, "below_conduction_band_eV": 0.13, "kind": "shallow donor"}, {"charges": "+1/0", "above_valence_band_eV": 2.0, "below_conduction_band_eV": 0.03, "kind": "shallow donor"}]}, "structure": {"origin_choice": 2, "cell": {"a": 11.176}, "sites": [["Mg", "8a", 0.125, 0.125, 0.125], ["Sc", "16d", 0.5, 0.5, 0.5], ["Se", "32e", 0.2575, 0.2575, 0.2575]], "relaxed_in": "r²SCAN", "starting_structure": "a calculated one from the Materials Project"}, "ground_state": {"method": "r²SCAN", "program": "our DFT code", "energy_above_hull_meV_per_atom": 0, "magnetic_order": "none"}, "notes_on_the_results": {"notes": ["VASP then ran HSE06 on three of the defect's structures and on the perfect cell, with the atoms held. Those are the states that were stable in r²SCAN or might become so, and the hybrid hasn't tested any other charge. The valence-band top is the perfect cell's highest level, moved by r²SCAN's step from its k-point to the true top, and the gap of 2.0 eV is HSE06's by our DFT code.", "As the Fermi level rises through the gap, the defect's charge goes from +2 to +1, then 0. (+2/+1) is shallow: no deeper state of its electron was found, and a hydrogen-like model with a calculated band mass of 0.52 free-electron masses binds it by roughly 0.13 eV. (+1/0) is shallow: no deeper state of its electron was found, and a hydrogen-like model with a calculated band mass of 0.52 free-electron masses binds it by roughly 0.033 eV. No negative state was found to be stable in the gap.", "Counting from the valence-band top, the study from r²SCAN's energies, in the same gap, has (+2/+1) shallow, about 0.13 eV from the conduction-band bottom by a hydrogen-like model; (+1/0) shallow, about 0.033 eV from the conduction-band bottom by a hydrogen-like model.", "At a charge of +2, it has 6 Se at 2.59 to 3.05 Å and 1 Mg at 3.09 Å, and one Mg atom has moved 2.0 Å away from it.", "No run was made at a negative charge, since the search stops where PBEsol shows no level of the defect's own for more electrons, so such a state isn't ruled out.", "The remaining notes are on the crystal's structure and ground state.", "Learned potentials relaxed some other structures of this formula and put them higher, and DFT didn't calculate them, so one may still be lower."], "on_the_method": {"known_error": "This sort of defect wasn't checked systematically, but donors' levels deeper than 0.1 eV were 0.3 eV from measured ones on average, and anion vacancies' 0.5 eV."}}, "run_times": {"this_property": ["Our DFT code, r²SCAN single point (14 atoms, 3×3×3 k-mesh): 5 s on 4 vCPUs (AMD EPYC 9R45).", "Our DFT code, HSE06 single point (14 atoms, 3×3×3 k-mesh): 29 s on 16 vCPUs (AMD EPYC).", "Our DFT code, r²SCAN single point with band energies (14 atoms, 4×4×4 k-mesh, bands at 4 k-points): 10 s on 4 vCPUs (AMD EPYC).", "Our DFT code, r²SCAN DFPT Γ-point phonons, permittivity and Born charges with their ground state (14 atoms, 4×4×4 k-mesh, further k-points of its own for the field's response): 1.8 min on 4 vCPUs (AMD EPYC 9R45).", "pydefect, finite-size charge corrections, 11 runs: 2 to 3 s each on 4 vCPUs (AMD EPYC), summing to 28 s.", "Its runs, timed or not, include those on the perfect crystal, and the semilocal search for the defect's structures."]}}